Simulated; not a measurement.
{"formula": "MgUF5", "space_group": "C2/c", "property": "orbital make-up of the electronic states", "method": {"name": "r²SCAN+U (U = 1 eV on uranium), with Löwdin's projections of the states", "program": "dft", "known_error": "We haven't tested it with a U on an f shell, and without a U another choice of orbitals often changes a share by 10 to 60% of itself, and typically moves a centre by 0.1 eV, or by 0.3 for an early metal's d and 0.7 for a metal's p."}, "notes": ["The DFT code projects the states on free atoms' orbitals, made orthogonal by Löwdin's method, and our own script averages over energy, so counts and shares are approximate.", "A shell's centre is the mean energy of the middle 80% of its filled states, over all its element's atoms, and its marks are the means around their 10% and 90% points. Its count includes its share of the bonds, so a formally empty shell has one too.", "What a shell has below the lowest energy that is counted, as in the 2s bands of N, O and F, is left out, so its count can be short.", "Energies are from the valence-band top, and states are counted down to −12 eV. A shell may have gaps between its marks, so its centre is a mean and needn't be a level. Weight in a distant band can pull a mark far out, and the centre too.", "The U lowers the filled states of the shell that it acts on and raises the empty ones, so these figures depend on its size.", "In reality the 5f states of U are much changed by spin–orbit coupling and by correlation, which are left out, so their figures are only a rough guide.", "The shares of the highest filled and the lowest empty state are means over any states that are degenerate with them. Those within 0.3 eV can differ, since a flatter band nearby can outweigh that state.", "The d shell of U is wide enough to take in part of the neighbours' states, so its weight in the filled states can be too high.", "The remaining notes are on the crystal's structure and ground state.", "The ground state's moments on uranium are the spins alone, without the orbital moments that spin–orbit coupling brings. The real moments on uranium, and their order, may be quite different, or they may vanish.", "In our tests on UO₂, CeO₂ and CeF₃, the gap in r²SCAN+U was about 1 to 3 eV too narrow (against the measured gaps in Chen and Kaltsoyannis, J. Phys. Chem. C 126, 11426, 2022; Lukens et al., Chemical Science, 2023; and Itoh et al., Journal of Luminescence, 2009).", "With spin–orbit coupling a gap in r²SCAN+U is usually too narrow, so it needn't be nearer the real one than the gap without.", "r²SCAN+U can choose the wrong magnetic order, or give one to a crystal that really has none."], "caution": "Some of these results are doubtful; see the notes after them.", "values": {"filled_shells": {"U 6d": {"electrons_per_atom": 0.9, "centre_eV": -7.53, "lower_mark_eV": -8.7, "upper_mark_eV": -6.1}, "U 5f": {"electrons_per_atom": 3.2, "centre_eV": -0.19, "lower_mark_eV": -3.4, "upper_mark_eV": 0.0}, "F 2p": {"electrons_per_atom": 5.6, "centre_eV": -6.94, "lower_mark_eV": -8.2, "upper_mark_eV": -6.0}}, "shares_within_0.3_eV_of_the_valence_band_top_percent": {"U 5f": 95, "F 2p": 3, "U 6d": 1, "the rest": 1}, "shares_within_0.3_eV_of_the_conduction_band_bottom_percent": {"U 5f": 2, "F 2p": 1, "the rest": 96}, "shares_of_the_highest_filled_state_percent": {"U 5f": 94, "F 2p": 4, "U 6d": 2}, "shares_of_the_lowest_empty_state_percent": {"U 5f": 3, "the rest": 97}, "other_spins_edge_below_the_valence_band_top_eV": 5.69, "other_spins_edge_above_the_conduction_band_bottom_eV": 0.14, "top_and_bottom_have_opposite_spins": false}, "structure": {"cell": {"a": 9.244, "b": 6.667, "c": 7.905, "beta": 115.04}, "sites": [["Mg", "4a", 0, 0, 0], ["U", "4e", 0, 0.4472, 0.25], ["F", "4e", 0, 0.0793, 0.25], ["F", "8f", -0.0004, 0.2976, 0.9663], ["F", "8f", 0.2317, 0.0018, 0.6152]], "relaxed_in": "r²SCAN+U (U = 1 eV on uranium)", "starting_structure": "a calculated one from the Alexandria database"}, "ground_state": {"method": "r²SCAN+U", "program": "dft", "energy_above_hull_meV_per_atom": 108, "magnetic_order": "ferromagnetic", "kind_of_order_is_decided_in_this_method": false}, "notes_on_the_results": {"notes": ["The rest of the states lies in shells that aren't named, such as most elements' outer s, or in no orbital, as between the atoms. At the conduction-band bottom it is so large that the named shells are a poor description. Most metals' empty p shells aren't projected on, so their neighbours' counts and shares take in part of that weight.", "The remaining notes are on the crystal's structure and ground state.", "The magnetic order is undecided, since the lowest states are too close to rank with confidence.", "The gap depends on the order: in r²SCAN+U and on the same k-points, another state, with opposed spins and no net moment, has a gap that is 0.08 eV wider.", "The electrons with a U may settle in several states, and this is the lowest that a search found in this cell."]}, "run_times": {"this_property": ["r²SCAN+U single point with density of states (14 atoms, 100 k-points, 968-point k-mesh for the density of states, spin-polarised): 92 s on 16 vCPUs (Intel Xeon)."]}}